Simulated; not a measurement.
{"formula": "Cu3Ag", "space_group": "P4/nmm", "property": "electric field gradients and quadrupole couplings", "method": {"name": "r²SCAN", "program": "dft", "known_error": "In our tests on 74 crystals, 83 quadrupole couplings of various elements lay typically 10% from the measured ones, and within 25% four times in five, though small ones can be far off."}, "caution": "Some of these results are doubtful; see the notes after them.", "values": {"sites": null}, "structure": {"origin_choice": 2, "cell": {"a": 2.746, "c": 13.712}, "sites": [["Cu", "2c", 0.25, 0.25, 0.0563], ["Cu", "2c", 0.25, 0.25, 0.2809], ["Cu", "2c", 0.25, 0.25, 0.8315], ["Ag", "2c", 0.25, 0.25, 0.5807]], "relaxed_in": "r²SCAN", "starting_structure": "a calculated one from the Open Quantum Materials Database"}, "ground_state": {"method": "r²SCAN", "program": "dft", "energy_above_hull_meV_per_atom": 57, "magnetic_order": "none"}, "notes_on_the_results": {"notes": ["The gradients are for atoms at rest. Vzz is the tensor's principal value of largest size, in 10²¹ V/m², and η its asymmetry. C_Q is the size of eQVzz/h, for ⁶³Cu, which has spin 3/2 and Q = −220 mb (Stone, IAEA, INDC(NDS)-0833, 2021). A site's number counts its element's sites in the structure's order. None is given as a value, since a gradient at Cu didn't settle.", "The gradient at Cu1 didn't settle, since its Vzz of about +0.01 changes by 0.05 on a coarser mesh of k-points.", "The gradient at Cu2 didn't settle, since its Vzz of about −0.18 changes by 0.10 on a coarser mesh of k-points.", "At Cu3, Vzz = +0.25 along c and η = 0, so ⁶³Cu has C_Q = 1.34 MHz and its NQR line at 0.671 MHz. A coarser mesh of k-points changes it by 6%.", "By Löwdin's projections, Cu3's d orbitals hold 9.81 electrons, and dxy + dx²−y² − (dxz + dyz)/2 − dz² is 0.00, with z along the axis of Vzz. These counts move charge from anions to cations, so they compare only between sites with like neighbours, and to about 0.03 electron. A positive imbalance makes Vzz more positive, but uneven p orbitals, which aren't counted, often outweigh it.", "Vzz at other sites: Ag +0.41.", "At another element's site that isn't called unsure, a coarser mesh of k-points may change the gradient by up to a quarter, or by 0.04 × 10²¹ V/m² where it is small.", "The remaining notes are on the crystal's structure and ground state.", "Learned potentials relaxed some other structures of this formula and put them higher, and DFT didn't calculate them, so one may still be lower."]}, "run_times": {"this_property": ["r²SCAN single point with electric field gradients (8 atoms, 3,600 k-points): 21 s on 16 vCPUs (AMD EPYC).", "r²SCAN single point with electric field gradients (8 atoms, 1,734 k-points): 19 s on 4 vCPUs (AMD EPYC).", "r²SCAN single point (8 atoms, 900 k-points): 17 s on 4 vCPUs (AMD EPYC).", "Together these used 8.0 vCPU-minutes."]}}